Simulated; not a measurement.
{"material": "amorphous SiO₂/largely crystalline HfO₂ with an oxide layer of Bi", "family": "dipole layers between amorphous silica and largely crystalline hafnia", "design": {"dopant": "Bi", "codopant": null, "share": 50}, "added_cations_1e14_per_cm2": {"Bi": 7.26}, "method": "Learned potentials made this structure. NEP89 quenched the two films, and PET-MAD relaxed them, and then, with every mass set to 25 u, melted the middle of the stack at 5000 K, held it at 3200 K for 4.5 ps, cooled it to 1400 K in 9 ps and then to 100 K, and relaxed it. r²SCAN at 500 eV (PAW, Γ point, dipole correction) then relaxed it for up to 12 steps, towards 0.12 eV/Å. Atoms tagged 0 stayed where the potentials put them, and those tagged 2 moved as one body. The undoped stacks' and crystalline oxides' values were calculated beforehand in the DFT code, with the same PAW files. A threshold shift is the vacuum step of a blank, which is the same stack with a layer of HfO₂, less this stack's.", "check_against_measurements": "This method missed its check: for six elements, differences between mean shifts were 0.32 V off, where 0.25 was allowed and predicting no change gives 0.44. That supports a large change's direction, and not its size. The other quantities are unchecked. No measured shift was compared for Bi.", "limits": "There is no silicon channel, gate metal or fixed charge, and the layer was put at the interface by hand. The potentials have no explicit long-range electrostatics. PET-MAD's energies favour large dipoles more than r²SCAN's do, so it probably exaggerates differences between layers. The slab's free faces can set its gap. The melt's height is fixed by an assumed volume for each oxide, which the added thickness mostly repeats.", "note": "This is one small glass. Its step scatters from glass to glass by 0.6 to 1.2 V, depending on the layer, so only the mean of many is a prediction. A state's shares are as the DFT code divides it among the atoms, and another division would give other shares.", "zero_of_the_shifts": "The blank only adds HfO₂ to HfO₂, which should shift nothing, yet its vacuum step lies 0.26 ± 0.05 V from that of the stack with no layer, for an unknown cause. So the zero of these shifts is unsure by about that much, and those from the blank were mostly more negative than the measured ones.", "threshold_shift_of_all_cells_V": {"mean": -0.673, "standard_error": 0.064, "cells": 128, "mean_from_the_stack_with_no_layer": -0.408}, "r2SCAN": {"vacuum_step_hafnia_less_silica_eV": -1.626, "slab_gap_eV": 3.404, "highest_filled_state_shares": {"O": 0.91, "Si": 0.01, "Hf": 0.03, "Bi": 0.05}, "lowest_empty_state_shares": {"O": 0.42, "Si": 0.0, "Hf": 0.36, "Bi": 0.21}, "threshold_shift_V": 0.599, "largest_force_left_eV_per_angstrom": 0.083, "dopants": {"Bi": {"effective_coordination_number": 3.75, "oxygen_bond_angstrom": 2.192, "share_of_its_oxygens_on_Si": 0.45, "share_of_its_oxygens_on_Hf": 0.5}}, "Si_O_Si_bridges": 41, "oxygens_on_one_Si": 14, "O_O_bonds": 0}, "structure_from_the_learned_potentials": {"cell_angstrom": [10.5, 10.5, 30.0], "elements": "O Si O Si O O O O O O Si O Si O O O O Si O Si O O O Si O O Si O O O O Si Si Si O O Si O Si O O O O O O O Si Si Si O Si O Si Si O Si O O O O Si O Si Si O O O O O O Si O O Hf O O O O O O O Hf O O Hf O O Hf Hf Hf Hf O O O O O Hf O O O O O Hf O Hf Hf Hf O Hf O Hf Hf O O O Hf O Hf Hf O O O O Hf O O O O O O Hf O O Hf O O Hf O O Hf Hf O O O Bi O Bi O O Bi O O O Bi O O O Bi O O Bi O Bi Bi", "tags": "10001100010110110101101110011001111100011100111000100111100001000000010011211212221112221112221121211221212112211211211221221222211222112112221111111111111111111111", "positions_angstrom": [[1.568, 3.735, 9.857], [8.499, 0.38, 6.596], [6.005, 5.307, 8.188], [9.253, 5.872, 7.131], [2.391, 10.349, 14.898], [7.007, 3.757, 10.026], [2.183, 1.842, 8.377], [8.112, 10.235, 8.039], [0.698, 2.908, 6.456], [6.104, 8.961, 9.35], [9.8, 2.844, 7.304], [9.156, 2.904, 11.257], [1.03, 2.237, 9.433], [5.594, 0.103, 7.57], [1.153, 1.554, 16.774], [9.055, 0.488, 11.96], [1.512, 9.627, 8.046], [6.347, 8.214, 10.742], [10.091, 1.973, 8.64], [8.991, 6.804, 10.012], [4.332, 3.915, 9.966], [7.318, 10.379, 5.584], [6.941, 0.795, 10.072], [2.885, 4.296, 10.67], [7.089, 9.261, 11.754], [7.854, 5.862, 6.299], [1.434, 7.113, 6.282], [3.194, 9.519, 19.126], [2.828, 8.417, 10.0], [1.994, 0.681, 6.016], [9.397, 4.352, 7.67], [4.927, 6.73, 18.456], [10.103, 1.756, 11.825], [2.176, 0.28, 16.447], [1.312, 9.606, 17.134], [4.958, 7.598, 11.35], [5.011, 2.874, 6.381], [5.503, 6.865, 6.081], [4.252, 7.87, 6.089], [7.438, 7.043, 10.527], [2.484, 7.808, 12.501], [0.798, 1.343, 10.77], [9.069, 6.907, 8.395], [4.816, 9.271, 5.373], [9.213, 5.273, 10.461], [2.932, 5.909, 10.72], [8.181, 4.173, 11.075], [2.5, 8.381, 8.437], [2.096, 2.129, 6.772], [8.59, 2.023, 6.574], [3.322, 7.405, 11.183], [5.71, 4.23, 5.8], [5.738, 3.947, 9.065], [1.662, 3.356, 13.518], [5.066, 9.567, 14.091], [7.402, 0.383, 11.602], [2.725, 2.6, 14.483], [1.685, 7.072, 7.901], [0.053, 6.23, 6.163], [9.991, 10.393, 6.29], [1.025, 9.971, 6.515], [0.464, 2.268, 13.108], [6.66, 10.376, 8.752], [6.28, 5.552, 6.587], [3.852, 8.416, 7.556], [5.303, 1.534, 5.499], [3.381, 3.003, 6.347], [5.571, 2.79, 7.926], [1.128, 8.597, 5.687], [2.586, 3.74, 12.186], [5.718, 0.02, 5.947], [2.946, 6.941, 5.596], [6.463, 3.213, 16.271], [4.859, 10.466, 18.76], [6.394, 9.148, 22.807], [2.344, 3.692, 18.275], [8.167, 9.538, 21.193], [6.391, 3.901, 22.808], [6.509, 0.32, 17.222], [8.144, 3.575, 24.619], [8.144, 8.827, 24.62], [4.642, 5.016, 23.102], [5.017, 1.54, 14.871], [7.502, 4.215, 18.338], [8.787, 5.419, 19.257], [9.892, 9.15, 22.804], [1.15, 1.133, 24.567], [8.142, 10.264, 23.094], [6.985, 5.197, 16.526], [9.95, 8.508, 20.651], [6.598, 8.095, 20.838], [9.896, 1.175, 22.613], [4.644, 1.133, 24.566], [2.89, 3.902, 22.809], [5.998, 5.953, 14.824], [10.458, 1.591, 19.434], [4.644, 10.263, 23.095], [10.077, 4.821, 17.438], [1.141, 3.573, 24.627], [9.135, 1.942, 17.318], [3.445, 6.622, 19.179], [6.393, 6.426, 22.617], [2.892, 7.679, 24.199], [8.491, 7.066, 20.368], [2.892, 2.426, 24.194], [0.418, 3.096, 18.009], [9.893, 2.429, 24.195], [3.62, 0.752, 17.104], [7.238, 2.197, 17.84], [1.138, 8.826, 24.621], [1.143, 5.014, 23.102], [7.548, 8.751, 17.496], [6.511, 9.312, 19.228], [2.895, 1.179, 22.607], [7.666, 1.989, 20.018], [10.156, 0.091, 17.676], [4.639, 3.573, 24.623], [2.697, 8.385, 20.582], [9.402, 2.599, 20.823], [9.896, 3.898, 22.808], [8.136, 1.136, 24.564], [9.4, 9.171, 18.846], [1.149, 6.386, 24.571], [1.142, 10.266, 23.094], [6.787, 8.43, 15.598], [2.897, 6.429, 22.614], [2.891, 9.154, 22.812], [9.892, 6.425, 22.617], [8.145, 6.385, 24.572], [5.325, 2.109, 18.768], [5.74, 2.364, 20.748], [6.391, 1.176, 22.608], [4.644, 8.823, 24.62], [6.394, 7.677, 24.199], [8.232, 4.387, 21.003], [8.91, 9.753, 16.424], [9.893, 7.681, 24.196], [4.645, 8.348, 21.201], [4.83, 0.621, 20.74], [6.391, 2.428, 24.192], [8.145, 5.015, 23.099], [4.643, 6.383, 24.576], [7.989, 6.724, 17.594], [4.602, 4.054, 20.88], [3.709, 0.675, 13.485], [1.12, 9.704, 21.065], [7.661, 6.479, 13.477], [0.994, 4.598, 14.28], [6.564, 1.151, 12.698], [0.433, 8.573, 12.437], [5.118, 5.586, 17.314], [10.003, 7.18, 13.637], [7.56, 4.653, 12.468], [4.787, 7.763, 15.357], [1.011, 7.213, 20.318], [10.046, 7.803, 10.694], [5.066, 8.141, 17.574], [2.692, 4.795, 20.023], [6.053, 6.592, 19.582], [10.397, 4.084, 19.831], [0.062, 6.034, 15.506], [8.572, 5.429, 15.117], [6.771, 0.231, 14.799], [4.151, 2.826, 16.336]]}, "structure_after_r2SCAN": {"cell_angstrom": [10.5, 10.5, 30.0], "elements": "O Si O Si O O O O O O Si O Si O O O O Si O Si O O O Si O O Si O O O O Si Si Si O O Si O Si O O O O O O O Si Si Si O Si O Si Si O Si O O O O Si O Si Si O O O O O O Si O O Hf O O O O O O O Hf O O Hf O O Hf Hf Hf Hf O O O O O Hf O O O O O Hf O Hf Hf Hf O Hf O Hf Hf O O O Hf O Hf Hf O O O O Hf O O O O O O Hf O O Hf O O Hf O O Hf Hf O O O Bi O Bi O O Bi O O O Bi O O O Bi O O Bi O Bi Bi", "tags": "10001100010110110101101110011001111100011100111000100111100001000000010011211212221112221112221121211221212112211211211221221222211222112112221111111111111111111111", "positions_angstrom": [[1.572, 3.714, 9.876], [8.499, 0.38, 6.596], [6.005, 5.307, 8.188], [9.253, 5.872, 7.131], [2.348, 10.087, 14.733], [7.027, 3.724, 9.984], [2.183, 1.842, 8.377], [8.112, 10.235, 8.039], [0.698, 2.908, 6.456], [6.132, 8.942, 9.334], [9.8, 2.844, 7.304], [9.192, 2.84, 11.176], [1.031, 2.223, 9.437], [5.594, 0.103, 7.57], [1.103, 1.217, 16.643], [9.064, 0.447, 11.946], [1.512, 9.627, 8.046], [6.375, 8.17, 10.714], [10.091, 1.973, 8.64], [9.018, 6.767, 10.014], [4.346, 3.904, 9.978], [7.318, 10.379, 5.584], [6.933, 0.784, 10.076], [2.894, 4.268, 10.685], [7.123, 9.212, 11.725], [7.854, 5.862, 6.299], [1.434, 7.113, 6.282], [3.106, 9.147, 18.992], [2.843, 8.395, 9.995], [1.994, 0.681, 6.016], [9.397, 4.352, 7.67], [4.814, 6.368, 18.263], [10.116, 1.705, 11.797], [2.128, -0.042, 16.294], [1.265, 9.263, 16.952], [4.983, 7.544, 11.304], [5.011, 2.874, 6.381], [5.503, 6.865, 6.081], [4.252, 7.87, 6.089], [7.459, 6.993, 10.511], [2.541, 7.784, 12.498], [0.82, 1.292, 10.75], [9.069, 6.907, 8.395], [4.816, 9.271, 5.373], [9.238, 5.226, 10.432], [2.925, 5.882, 10.717], [8.216, 4.109, 11.022], [2.5, 8.381, 8.437], [2.096, 2.129, 6.772], [8.59, 2.023, 6.574], [3.346, 7.372, 11.163], [5.71, 4.23, 5.8], [5.738, 3.947, 9.065], [1.71, 3.238, 13.515], [5.068, 9.307, 13.926], [7.418, 0.335, 11.585], [2.757, 2.374, 14.405], [1.685, 7.072, 7.901], [0.053, 6.23, 6.163], [9.991, 10.393, 6.29], [1.025, 9.971, 6.515], [0.456, 2.229, 13.084], [6.66, 10.376, 8.752], [6.28, 5.552, 6.587], [3.852, 8.416, 7.556], [5.303, 1.534, 5.499], [3.381, 3.003, 6.347], [5.571, 2.79, 7.926], [1.128, 8.597, 5.687], [2.617, 3.692, 12.196], [5.718, 0.02, 5.947], [2.946, 6.941, 5.596], [6.476, 2.893, 16.14], [4.769, 10.106, 18.611], [6.286, 8.634, 22.679], [2.311, 3.301, 18.168], [8.059, 9.136, 21.044], [6.284, 3.387, 22.681], [6.48, -0.014, 17.133], [8.036, 3.061, 24.492], [8.036, 8.312, 24.492], [4.534, 4.502, 22.974], [4.982, 1.217, 14.832], [7.478, 3.878, 18.223], [8.76, 5.03, 19.172], [9.785, 8.635, 22.676], [1.042, 0.619, 24.439], [8.034, 9.75, 22.966], [6.955, 4.88, 16.401], [9.841, 8.107, 20.501], [6.485, 7.691, 20.676], [9.788, 0.661, 22.485], [4.536, 0.619, 24.438], [2.782, 3.388, 22.681], [6.024, 5.703, 14.706], [10.424, 1.171, 19.315], [4.536, 9.749, 22.967], [10.08, 4.504, 17.402], [1.033, 3.059, 24.499], [9.112, 1.62, 17.22], [3.331, 6.25, 19.001], [6.285, 5.911, 22.489], [2.784, 7.165, 24.071], [8.383, 6.666, 20.269], [2.784, 1.912, 24.066], [0.375, 2.733, 17.912], [9.785, 1.915, 24.067], [3.554, 0.407, 16.988], [7.209, 1.865, 17.722], [1.03, 8.312, 24.493], [1.035, 4.5, 22.974], [7.517, 8.43, 17.374], [6.398, 8.914, 19.085], [2.787, 0.665, 22.479], [7.611, 1.581, 19.889], [10.122, -0.254, 17.541], [4.531, 3.059, 24.495], [2.594, 7.982, 20.402], [9.345, 2.146, 20.706], [9.788, 3.384, 22.68], [8.028, 0.622, 24.436], [9.322, 8.817, 18.699], [1.041, 5.872, 24.443], [1.034, 9.751, 22.966], [6.748, 8.143, 15.484], [2.79, 5.915, 22.487], [2.783, 8.64, 22.684], [9.784, 5.911, 22.489], [8.037, 5.871, 24.444], [5.288, 1.804, 18.628], [5.678, 1.983, 20.607], [6.283, 0.662, 22.48], [4.536, 8.309, 24.492], [6.286, 7.163, 24.071], [8.157, 3.948, 20.882], [8.869, 9.447, 16.287], [9.785, 7.167, 24.068], [4.527, 7.974, 21.072], [4.736, 0.274, 20.552], [6.283, 1.914, 24.064], [8.037, 4.501, 22.972], [4.535, 5.868, 24.448], [7.937, 6.397, 17.493], [4.506, 3.669, 20.777], [3.712, 0.437, 13.368], [1.017, 9.279, 20.926], [7.728, 6.327, 13.461], [1.134, 4.458, 14.385], [6.556, 1.059, 12.692], [0.46, 8.458, 12.505], [5.047, 5.21, 17.143], [10.092, 6.996, 13.658], [7.598, 4.534, 12.43], [4.761, 7.478, 15.16], [0.88, 6.804, 20.121], [10.068, 7.742, 10.734], [4.925, 7.779, 17.394], [2.618, 4.425, 19.897], [5.912, 6.228, 19.415], [10.352, 3.65, 19.76], [0.058, 5.83, 15.56], [8.599, 5.184, 15.065], [6.751, -0.033, 14.69], [4.125, 2.531, 16.272]]}, "run_times": ["melt and quench of 2 cells with the learned potential PET-MAD, 64 runs (164 atoms): 2,056 to 6,137 s each on 4 vCPUs (AMD EPYC, Intel Xeon).", "r²SCAN relaxation, 128 runs (164 atoms): 102 to 1,683 s each on 16 vCPUs (AMD EPYC, Intel Xeon).", "HSE06 single point, 4 runs (164 atoms): 392 to 1,036 s each on 16 vCPUs (AMD EPYC, Intel Xeon)."]}